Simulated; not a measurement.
{"step": "PH2* → PH* + H*", "face": "Ni₂Al₃(10-11)", "about": "Part of a network of reactions for the thermal atomic layer deposition of Ni2Al3 on itself. The slab was cut from the crystal at rev-vdW-DF2's lattice (a = 4.023, c = 4.895 Å), and is 8.5 Å thick, with its lowest 56% of atoms held and Al outermost. In rev-vdW-DF2 it had the lowest surface energy of 27 endings of 9 low-index faces that aren't polar, each in its smallest cell, at chemical potentials midway between those of the film's equilibria with its two neighbouring solids. In rev-vdW-DF2's tests of this slab with Cl, CO and an adatom, a finer k-mesh than the energies' moved an energy of adsorption by up to 0.01 eV (0.9%), a wider cell (where the site was the same) by 0.01 eV (0.9%), and more held layers by 0.04 eV (2.9%), where the percentages are of those energies' mean size.", "method": "Plane-wave PAW DFT in our DFT code. rev-vdW-DF2 made the structures and vibrations, from starts that learned potentials proposed, and r²SCAN+rVV10, optB88-vdW and RPBE are single points on those structures. optB88-vdW is close kin to rev-vdW-DF2, so their agreement shows little, and RPBE has no dispersion, so it binds large fragments too weakly. A star marks what is adsorbed. Each fragment is alone in its cell on a clean face, where a film that grows is crowded and rough. Energies are electronic, with no zero-point energy unless they say so. The slab is Al60Ni30, with its lowest 50 atoms held, in a cell of 1.21 nm² by 25 Å, with a dipole correction. Its k-mesh is 2×2 shifted for structures and 3×3 for energies, which are extrapolated from a Gaussian smearing of 0.2 eV. Each energy had a search for lower electronic states. rev-vdW-DF2's also tested for a magnet, and the other methods have spin only where it found one. Wavenumbers are with the slab held still, so by the reduced mass the stretch of a bond to one of its atoms is too low, by up to about half where that atom is much the lighter. Reactants and products are each at their lowest found, and apart, from runs that aren't among those timed here. Atoms count as bonded within 1.22 times the sum of their covalent radii plus 0.1 Å, and hollows of different stacking aren't told apart.", "search": "The learned potential PET-MAD began 18 scans and 40 guesses with the bonds half made, and refined the lowest, which it also tried at 24 other places. Another learned potential climbed from 32 copies of the lowest tops. DFT tried 4 of the lowest paths, and a lower one may exist. Moves between sites and conformers are taken to be faster than the step. One calculator jumped between all these structures, which is the likely cause of any warning on its trajectory's energy.", "known_errors": ["Against 15 barriers of small molecules on Ru, Rh, Ir and NiAl, derived from measurements (three are those of functionals that match molecular beams, one of them RPBE), the mean absolute error was 0.41 eV (46% of the mean size) in rev-vdW-DF2, 0.50 (55%) in r²SCAN+rVV10, 0.35 (39%) in optB88-vdW and 0.16 (18%) in RPBE. On average rev-vdW-DF2 put the 7 from the gas 0.56 eV (77%) too low, the 5 splittings on the surface 0.29 eV (31%) too low and the 3 recombinations 0.28 eV (22%) too high. In rev-vdW-DF2, 29 differences between them of over 0.2 eV (0.87 on average) were 58% off, and 86% had the right sign. So rev-vdW-DF2 missed our pass mark (0.2 eV and 25%, with differences under 50% off and 85% right in sign). RPBE met it. Trends between faces are barely tested. No measured case had a halogen, a precursor or a large ligand, or was on Mo or a silicide.", "A random 162 steps were searched again on PET-MAD alone, about three times as hard and from another seed. In rev-vdW-DF2 its top was over 0.1 eV lower (about 14% of a typical barrier) in 24, and that much higher in 11. Only 10 of the lower ones were converged saddles that lead to the products, and those were at most 0.5 eV lower.", "As a test of the program alone, VASP made r²SCAN+rVV10 single points on the same structures for 1099 steps of smaller fragments without spin. Its barriers differed from our DFT code's by a mean 0.004 eV (0.6% of their mean size), and by at most 0.03."], "outcome": "The top is a saddle that was converged on DFT's forces, with a negative curvature along its mode. DFT relaxations from its two sides gave the structures before and after it. Those could stop at 0.05 eV/Å, so either may be a shelf and no true minimum.", "top_above_the_reactants_eV": {"rev-vdW-DF2": 0.85, "r²SCAN+rVV10": 0.99, "optB88-vdW": 0.86, "RPBE": 0.89, "range": "0.14 eV, 16% of their mean size (0.14 eV without RPBE)"}, "reaction_energy_eV": {"rev-vdW-DF2": -0.41, "r²SCAN+rVV10": -0.48, "optB88-vdW": -0.41, "RPBE": -0.44, "range": "0.07 eV, 16% of their mean size (0.07 eV without RPBE)", "signs": "agree"}, "rates": {"about": "By transition-state theory, at kT/h over the highest in free energy of the top and the two sides, with no tunnelling, diffusion or count of equivalent paths. Where two fragments meet, a constant is per site, and is to be multiplied by both coverages. The adsorbate's atoms vibrate harmonically on a rigid slab, with imaginary modes and those under 50 cm⁻¹ raised to that, which understates the entropy of what is loosely bound.", "°C": [200, 300, 400], "forward": {"rev-vdW-DF2_zero_point_change_to_the_top_eV": -0.15, "rev-vdW-DF2_prefactor_over_the_top_at_300_°C_per_s": "8.0e+12", "log10_rate_constant_per_s": {"rev-vdW-DF2": [5.4, 6.8, 7.8], "r²SCAN+rVV10": [3.9, 5.6, 6.7], "optB88-vdW": [5.3, 6.7, 7.7], "RPBE": [5.0, 6.4, 7.4], "range": [1.5, 1.2, 1.1], "range_without_RPBE": [1.5, 1.2, 1.1]}}, "backward": {"rev-vdW-DF2_zero_point_change_to_the_top_eV": -0.07, "rev-vdW-DF2_prefactor_over_the_top_at_300_°C_per_s": "6.7e+12", "log10_rate_constant_per_s": {"rev-vdW-DF2": [0.2, 2.4, 4.0], "r²SCAN+rVV10": [-2.1, 0.6, 2.4], "optB88-vdW": [0.1, 2.3, 3.9], "RPBE": [-0.6, 1.8, 3.5], "range": [2.3, 1.8, 1.6], "range_without_RPBE": [2.3, 1.8, 1.6]}}}, "in_rev-vdW-DF2": {"apart": {"PH2*": "P to 2 Al", "H*": "H to 1 Al", "PH*": "P to 4 Al"}, "along_the_path": {"before": {"eV_against_the_top_on_the_structures_mesh": -0.86, "parting_P1–H2_Å": 1.43, "bonded": "P to 2 Al"}, "top": {"eV_against_the_top_on_the_structures_mesh": 0.0, "parting_P1–H2_Å": 1.8, "bonded": "P to 2 Al; H to 1 Al"}, "after": {"eV_against_the_top_on_the_structures_mesh": -0.79, "parting_P1–H2_Å": 3.21, "bonded": "P to 2 Al; H to 1 Al"}}, "at_the_top": {"bonds_to_the_slab_Å": {"P1–Al(s)": [2.4, 2.44], "H2–Al(s)": [1.87]}, "own_bonds_Å": {"P1–H2": 1.8, "P1–H3": 1.45}, "bader_charge_e": -1.34, "bader_charges_e": {"P1": -0.52, "H2": -0.4, "H3": -0.42}, "work_function_eV": {"clean": 3.87, "with_it": 4.04}, "largest_move_of_a_slab_atom_Å": 0.26, "wavenumbers_cm-1": "1016i 139 178 263 415 471 516 930 2161", "structure_Å": "P1 0.00 0.00 2.01; H2 -1.01 1.48 1.77; H3 0.07 -0.90 3.14; Al(s) -1.18 -0.92 0.14; Al(s) 1.59 -0.04 0.16; Al(s) -1.77 2.03 0.15"}}, "run_times": ["a search for a fragment's poses with the learned potential PET-MAD (93 atoms): 194 s on 16 vCPUs (AMD EPYC).", "a search for a step's saddles with the learned potential PET-MAD (93 atoms): 1,187 s on 16 vCPUs (AMD EPYC).", "rev-vdW-DF2 search for a saddle and its ends in our DFT code, with the learned potential PET-MAD choosing the steps, 2 runs (93 atoms): 367 to 1,070 s each on 16 vCPUs (AMD EPYC).", "rev-vdW-DF2 relaxation of a slab in our DFT code (90 atoms): 31 s on 16 vCPUs (AMD EPYC).", "rev-vdW-DF2 single point on a slab in our DFT code, with a search for lower electronic states, 3 runs (90 to 93 atoms): 43 to 650 s each on 16 vCPUs (Intel Xeon).", "r²SCAN+rVV10 single point on a slab in our DFT code, with a search for lower electronic states, 2 runs (90 to 93 atoms): 135 to 149 s each on 16 vCPUs (AMD EPYC).", "optB88-vdW single point on a slab in our DFT code, with a search for lower electronic states, 2 runs (90 to 93 atoms): 32 to 49 s each on 16 vCPUs (AMD EPYC, Intel Xeon).", "RPBE single point on a slab in our DFT code, with a search for lower electronic states, 2 runs (90 to 93 atoms): 42 to 47 s each on 16 vCPUs (AMD EPYC, Intel Xeon).", "searches for saddles and their ends with a learned potential, and not DFT (93 atoms): 21 s on one shared H100.", "rev-vdW-DF2 force constants of an adsorbate by finite differences in our DFT code (93 atoms): 724 s on 16 vCPUs (Intel Xeon)."]}